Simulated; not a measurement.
{"formula": "K3CuZn2F9", "space_group": "C2/m", "property": "band gap", "method": {"name": "HSE06, without phonons or spin–orbit coupling", "program": "dft", "known_error": "In our tests on 44 magnetic insulators of 3d metals, HSE06 missed the measured gap, mostly an edge of absorption, by 0.7 eV on average, and was usually too wide."}, "notes": ["Whether the gap is direct is judged in the zone of the magnetic cell, which is twice as large as the crystal's primitive cell and folds its bands.", "Excitations within a partly filled d shell can absorb light far below this gap.", "The remaining notes are on the crystal's structure and ground state.", "r²SCAN can choose the wrong magnetic order, or give one to a crystal that really has none."], "values": {"band_gap_eV": 4.01, "gap_type": "direct", "least_direct_gap_eV": 4.01, "sizes_of_the_largest_moments_within_atomic_spheres_μB": {"Cu": 0.83}}, "structure": {"cell": {"a": 9.834, "b": 5.756, "c": 7.003, "beta": 91.35}, "sites": [["K", "2a", 0, 0, 0], ["K", "4i", 0.3362, 0, 0.334], ["Cu", "2c", 0, 0, 0.5], ["Zn", "4i", 0.3311, 0, 0.8332], ["F", "2b", 0, 0.5, 0], ["F", "4e", 0.25, 0.25, 0], ["F", "4i", 0.1534, 0, 0.6688], ["F", "8j", 0.0918, 0.2542, 0.3345]], "relaxed_in": "r²SCAN", "starting_structure": "a calculated one from the Alexandria database"}, "ground_state": {"method": "r²SCAN", "program": "dft", "energy_above_hull_meV_per_atom": 13, "band_gap_eV": 0.88, "magnetic_order": "antiferromagnetic"}, "notes_on_the_results": {"notes": ["The remaining notes are on the crystal's structure and ground state.", "The crystal's relaxation began in space group P-3m1 with 15 atoms in the primitive cell, and didn't keep that symmetry."]}, "run_times": {"this_property": ["HSE06 single point with band energies (30 atoms, 30 k-points, bands at 5 k-points, spin-polarised): 2.8 min on 16 vCPUs (Intel Xeon)."]}}